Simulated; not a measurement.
{"formula": "Zr6O2N", "space_group": "Pnnm", "property": "surface energy and work function", "of": {"face": "(0 1 1)", "termination": "Zr2O, with Zr2N at 1.62 Å beneath it as cut"}, "method": {"name": "r²SCAN on a slab", "program": "dft", "known_error": "In our r²SCAN tests, work functions were 0.2 eV too low on average and up to 0.7 (37 faces of 16 crystals), and five elements' mean surface energies within 21% of measurement; compounds' are untested."}, "notes": ["The surface stress is rough: in our test on one face of a metal, it went from 0.8 to 1.9 N/m with the mesh and the thickness.", "The cut breaks 40.9 Zr–Zr (3.22 to 3.35 Å) and 13.6 Zr–O (2.29 to 2.32 Å) bonds per nm², for the two new faces together.", "The slab is bare and stoichiometric. A learned potential (PET-OMat) chose its cut and starting positions, from which r²SCAN relaxed it. A reconstruction may have been missed, and no other thickness was tried."], "structure": {"cell": {"a": 5.187, "b": 5.664, "c": 9.808}, "sites": [["Zr", "4g", 0.2556, 0.1751, 0], ["Zr", "8h", 0.2484, 0.6602, 0.168], ["O", "4e", 0, 0, 0.161], ["N", "2c", 0, 0.5, 0]], "relaxed_in": "r²SCAN", "starting_structure": "a calculated one from the Alexandria database", "slab": {"atoms": 54, "thickness_A": 14.7, "surface_cell": {"a": 5.19, "b": 11.33, "gamma": 90.0}}}, "values": {"surface_energy_J_per_m2": 1.73, "work_function_eV": 3.01, "tensile_surface_stress_averaged_over_directions_N_per_m": 1.3, "outer_atoms_move_out_from_slab_middle_A": {"Zr": -0.09, "O": -0.15}}, "ground_state": {"method": "r²SCAN", "program": "dft", "energy_above_hull_meV_per_atom": 20, "magnetic_order": "none"}, "run_times": {"this_property": ["The learned potential PET-OMat, first guess at the structure, which DFT may not use (18 atoms): 10 s on 4 vCPUs (AMD EPYC).", "The learned potential PET-OMat, screening and relaxations of candidate slabs, 3 runs (at most 112 atoms): from 59 s (1 face) to 6.8 min (15 faces) on 16 vCPUs (AMD EPYC), summing to 9.2 min.", "r²SCAN relaxation in a fixed cell (54 atoms, 28 k-points, cell with vacuum, 6 steps): 5 s on one H100 GPU.", "r²SCAN relaxation in a fixed cell (36 atoms, 49 k-points, cell with vacuum, 5 steps): 2.5 min on 4 vCPUs (Intel Xeon Platinum 8259CL).", "r²SCAN single point, 2 runs: 80 s (18 atoms, 770 k-points) and 2.0 min (54 atoms, 55 k-points, cell with vacuum) on 4 vCPUs (AMD EPYC).", "r²SCAN single point, 2 runs: 26 s (18 atoms, 770 k-points) and 40 s (36 atoms, 110 k-points, cell with vacuum) on 16 vCPUs (AMD EPYC).", "r²SCAN relaxation in a fixed cell (36 atoms, 28 k-points, cell with vacuum, 7 steps): 56 s on 16 vCPUs (AMD EPYC).", "r²SCAN single point, 2 runs: 28 s (18 atoms, 792 k-points) and 68 s (36 atoms, 66 k-points, cell with vacuum) on 16 vCPUs (AMD EPYC).", "Together these used 3.8 vCPU-hours and 5 s of an H100.", "These runs were for 3 cuts of its faces together."]}}